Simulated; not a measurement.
{"formula": "Ni3Cu2Al3", "space_group": "P-1", "property": "orbital make-up of the electronic states", "method": {"name": "r²SCAN, with Löwdin's projections of the states", "program": "our DFT code", "known_error": "In our tests on 61 crystals, our DFT code and VASP agreed within 0.05 eV on a centre and 1 point on a share nine times in ten, but another choice of orbitals often changes a share by 10 to 60% of itself, and typically moves a centre by 0.1 eV, or by 0.3 for an early metal's d and 0.7 for a metal's p."}, "notes": ["Our DFT code projects the states on free atoms' orbitals, made orthogonal by Löwdin's method, and our own script averages over energy, so counts and shares are approximate.", "A shell's centre is the mean energy of the middle 80% of its filled states, over all its element's atoms, and its marks are the means around their 10% and 90% points. Its count includes its share of the bonds, so a formally empty shell has one too.", "Energies are from the Fermi level, and states are counted down to −12 eV, or −17 for Al 3p. A shell may have gaps between its marks, so its centre is a mean and needn't be a level. Weight in a distant band can pull a mark far out, and the centre too.", "Densities of states are of both spins, and are converged to about 5%, except beside narrow peaks and in dips. Those at the Fermi level are averaged over about 0.1 eV, so beside a steep edge they take in its tail.", "The rest of the states lies in shells that aren't named, such as most elements' outer s, or in no orbital, as between the atoms. Most metals' empty p shells aren't projected on, so their neighbours' counts and shares take in part of that weight."], "values": {"filled_shells": {"Ni 3d": {"electrons_per_atom": 9.0, "centre_eV": -1.99, "lower_mark_eV": -3.8, "upper_mark_eV": -0.8}, "Cu 3d": {"electrons_per_atom": 9.7, "centre_eV": -3.76, "lower_mark_eV": -4.9, "upper_mark_eV": -2.1}, "Al 3p": {"electrons_per_atom": 2.5, "centre_eV": -4.35, "lower_mark_eV": -8.2, "upper_mark_eV": -1.0}}, "states_at_the_fermi_level_per_eV_per_atom": 0.41, "mean_states_per_eV_per_atom_in_ranges_from_the_fermi_level": {"−1.5 to 0 eV": 0.98, "−0.3 to 0 eV": 0.46, "0 to 0.3 eV": 0.37, "0 to 1.5 eV": 0.3}, "shares_at_the_fermi_level_percent": {"Ni 3d": 49, "Al 3p": 28, "Cu 3d": 7, "the rest": 16}, "states_at_the_fermi_level_per_eV_per_atom_of_its_element": {"Ni 3d": 0.53, "Cu 3d": 0.11, "Al 3p": 0.31}}, "structure": {"cell": {"a": 5.023, "b": 6.581, "c": 6.57, "alpha": 78.44, "beta": 69.51, "gamma": 68.9}, "sites": [["Ni", "2i", 0.1497, 0.4486, 0.1871], ["Ni", "2i", 0.1675, 0.9502, 0.7133], ["Ni", "2i", 0.1712, 0.703, 0.4505], ["Cu", "2i", 0.3127, 0.3022, 0.5493], ["Cu", "2i", 0.3525, 0.7938, 0.0468], ["Al", "2i", 0.144, 0.1992, 0.9496], ["Al", "2i", 0.3129, 0.0451, 0.3219], ["Al", "2i", 0.3641, 0.5508, 0.7772]], "relaxed_in": "r²SCAN", "starting_structure": "a calculated one from the Alexandria database"}, "ground_state": {"method": "r²SCAN", "program": "our DFT code", "energy_above_hull_meV_per_atom": 108, "magnetic_order": "none"}, "notes_on_the_results": {"notes": ["Within 1.5 eV of the Fermi level the density of states, per eV and atom and averaged over about 0.1 eV, is highest (1.81) at −1.40 eV. Within 1.5 eV of the Fermi level it is lowest (0.23) at the upper end of that range."]}, "run_times": {"this_property": ["Our DFT code, r²SCAN single point with density of states (16 atoms, 288 k-points, 1,815-point k-mesh for the density of states): 3.5 min on 16 vCPUs (Intel Xeon)."]}}